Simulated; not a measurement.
{"formula": "Sr2Pd3ZnGa4", "space_group": "P-4m2", "property": "optical response and colour of a metal", "method": {"name": "r²SCAN", "program": "dft", "known_error": "In our tests on 21 metals, its reflectance near 633 nm missed the measured one by 4 percentage points in the median, but by 19 to 28 in copper, TiN and AuAl₂, and in an earlier test by 38 in VN."}, "notes": ["The spectrum is that of independent particles, without local fields or spin–orbit coupling. The free electrons' damping isn't calculated, but taken as 0.1 eV. The transitions between bands are smeared by 0.1 eV, and their lifetimes, which would smooth peaks and dips, are left out.", "A reflectance is a flat surface's at normal incidence, and the colour is that of its mirror reflection in daylight. They and ε are means over polarisations. The film is free-standing and has that mean ε, and the sunlight is AM1.5G. The sphere is far smaller than the wavelength, and a value for a range is a mean over photon energy. The dip is the lowest clear local minimum from 390 to 750 nm, and its place is only rough.", "The lowest plasmon is taken as the first energy at which ε₁ rises through zero with an ε₂ under 2, or under 5 if that zero is sharp. The strongest peak of energy loss can lie far higher. Over 8 eV ε₁ often grazes zero, so the plasmon can be many eV wide, and another zero could have counted. Its energy hasn't been tested against measurement."], "structure": {"cell": {"a": 4.41, "c": 10.302}, "sites": [["Sr", "2g", 0, 0.5, 0.2478], ["Pd", "1a", 0, 0, 0], ["Pd", "2g", 0, 0.5, 0.6268], ["Zn", "1b", 0.5, 0.5, 0], ["Ga", "1c", 0.5, 0.5, 0.5], ["Ga", "1d", 0, 0, 0.5], ["Ga", "2g", 0, 0.5, 0.8746]], "relaxed_in": "r²SCAN", "starting_structure": "a calculated one from the Alexandria database"}, "values": {"unscreened_plasma_energy_of_free_electrons_eV": 5.0, "least_unscreened_plasma_energy_over_polarisations_eV": 3.72, "polarisation_of_plasmon_and_onset": "across c", "lowest_plasmon_eV": 11.86, "interband_onset_eV": null, "reflectance_percent": {"450 nm": 62, "550 nm": 71, "633 nm": 67, "650 nm": 69}, "permittivity_at_633_nm": {"ε1": -11, "ε2": 12}, "dip_in_reflectance": {"wavelength_nm": 620, "reflectance_percent": 66}, "interband_ε2": {"0.5 eV": 82, "0.75 eV": 52, "1 eV": 35, "1.25 eV": 27, "1.5 eV": 19, "2 eV": 12, "3 eV": 4.9, "5 eV": 5.1}, "plasmonic_quality_−ε1/ε2_at_633_nm": 0.85, "colour_CIELAB": {"L*": 86, "a*": -5, "b*": 6, "C*": 8}, "sunlight_absorbed_by_an_opaque_piece_percent": 28, "daylight_through_a_10_nm_film_percent": 33, "width_of_hyperbolic_range_eV": 0.0, "absorption_of_a_small_sphere_in_water_um2_per_um3": {"400 to 700 nm": 30, "700 to 1350 nm": 4.0}, "mean_interband_ε2_from_800_to_2500_nm": 40}, "ground_state": {"method": "r²SCAN", "program": "dft", "energy_above_hull_meV_per_atom": 30, "magnetic_order": "none"}, "notes_on_the_results": {"notes": ["The free electrons' plasma energy is 5.00 eV (5.5 across c and 3.7 along c). The plasmon is given for light polarised across c, where the crystal conducts best. That polarisation's ε₁ first rises through zero at 4.23 eV, but with an ε₂ of 4.7 that is too damped to count as a plasmon. With such a loss a zero counts only if its width is under a fifth of its energy, and this one's width is 3.92 eV. The lowest zero that is sharp, or has little loss, is the plasmon at 11.86 eV.", "Up to 8 eV, the mean ε₂ of the transitions between bands has a local peak of 5.7 at 4.5 eV. For light polarised across c, the ε₂ of the transitions between bands is already over 1 at 0.3 eV, the lowest energy that is looked at, so no onset is given. A clear window, in which it stays under 1 just above the plasmon, is looked for only where the plasmon lies under 5 eV.", "At 633 nm, by axis, ε is −8.1 + 12i across c and −15 + 13i along c. Depending on the polarisation, it reflects 62% across c and 75% along c, a contrast of 13 points.", "Between 0.5 and 5 eV, a small sphere of it in water absorbs with its most prominent peak at 3.84 eV, where its cross-section for each volume is 71 μm² per μm³ and ε is −1.5 + 4.4i for the polarisation that absorbs most. The sphere's plasmon needs ε₁ near −3.5 and a small ε₂.", "From 3.99 eV to 4.22 eV, ε₁ is negative for one polarisation and positive for another, and that is the widest of several such stretches. But to count as hyperbolic it has to be larger in size than ε₂ in both, and no such range is 0.05 eV wide. Within that stretch it comes nearest at 4.08 eV, where ε is −0.52 + 4.3i across c and 0.58 + 4.7i along c."]}, "run_times": {"this_property": ["r²SCAN single point with independent-particle optics (10 atoms, 294 k-points, 147-point k-mesh for the optics, 156 bands, k·p interpolation between the k-points): 87 s on 4 vCPUs (AMD EPYC)."]}}